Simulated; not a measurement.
{"subject": "Diffusion of one Cr adatom at a B step (with a triangular microfacet) of Rh(111)", "series": ["Adatoms at a B step (with a triangular microfacet) of Rh(111), in which the adatom changes", "Cr adatoms at a B step (with a triangular microfacet) of metals' close-packed faces, in which the substrate's metal changes"], "substrate": "The cell has Rh₉₆ and one adatom, in 10.69 × 12.54 Å at 90°, and is 24.7 Å high. It was cut from the fcc crystal (a = 3.780 Å in PBEsol), with close-packed rows along x, and its lowest 48 atoms are held. The slab is the vicinal (3 3 2) face, whose straight steps have no kinks and lie only five or six rows apart. The clean slab was relaxed in each semilocal method, also from one random shake, which found nothing lower by over 0.02 eV. No other reconstruction was tried, whatever the real face does.", "method": {"PBEsol": "Plane-wave PAW in the DFT code, with a cutoff of 420 eV (the middle of a smooth one), 3 × 3 k-points centred on Γ, Gaussian smearing of 0.15 eV extrapolated to zero, and a dipole correction. Spin is collinear, with a free moment. Each site and saddle is converged to 0.03 eV/Å on DFT's own forces, and each saddle's DFT curvature along its path is negative or nearly zero, unless a doubt says otherwise. Forces had an SCF tolerance of 1e-6 eV an atom, which is looser than the default. Each energy had the default, and the program's search for lower electronic states. In a magnetic slab that search keeps the order of the slab's moments.", "r²SCAN+rVV10": "Converged in the same way at its own lattice constant (+0.2%), with a cutoff of 510 eV. Its points began at PBEsol's, and it had no search of its own for other sites or paths.", "RPBE": "Converged in the same way at its own lattice constant (+1.9%), with a cutoff of 420 eV. PBEsol's points didn't give its barriers, so it had a search of its own, from those paths.", "search": "The learned potential PET-OMat-S v1.0.0, corrected to this case's 71 PBEsol points, proposed the structures. From 19 unlike places it found 9 sites and traced 9 paths between sites, and 3 exchanges with one surface atom, of which DFT followed the lowest if it came within about 0.6 eV of the hops. Every energy here is DFT's, but which sites a saddle joins, and the stability of each point in other directions, rest on that corrected potential.", "left_out": "The energies have no zero-point or thermal part, and no spin–orbit coupling. The cell is neutral, and the surface has no defects but those named."}, "known_errors": ["Against 5 measured barriers along steps, r²SCAN+rVV10's median error is 35% (0.27 eV), and against 10 measured Ehrlich–Schwoebel barriers it is 0.15 eV (120% of their mean size), with 0.68 eV the worst. PBEsol's are 39% and 136%, and RPBE's 30% and 98%. Always guessing the median measured value would err by 18% and 0.05 eV (44%), so both miss our marks. It was noticed afterwards that one measured descent probably counts from a trap at the step's brink. Counted so, r²SCAN+rVV10's median error falls to 0.10 eV (85%), which still misses. Real steps have kinks, at which descent can be easier. On flat faces, mostly of metals, r²SCAN+rVV10's barriers have a median error of 26% against 87 measurements, which misses our mark of 20%.", "Against 26 measured adsorption energies of metal atoms, nearly all on metals, r²SCAN+rVV10's median error is 26% (0.53 eV; always guessing the measured median gives 15%), and it binds too strongly in 21. That misses our mark of 10%.", "A harder search from other starts, begun on another potential, was made for 7 random cases of this sort (1 slower one had not ended, and may do worse). It changed none of 27 barriers by over 0.03 eV, and 1 more had a value in only one of the searches. Rearranged structures are only met by chance, and it met one over 0.1 eV below the usual search's lowest in none of those cases.", "In 4 random cases at steps, one more layer with a finer k-mesh and more vacuum changed barriers by a mean of 0.02 eV (4% of their mean size) and at most 0.05 eV, and adsorption energies by a mean of 0.01 eV (1% or less of their mean size) and at most 0.01 eV. It changed one case's Ehrlich–Schwoebel barriers by more, from +0.09 to -0.06 eV by a hop, and from -0.07 to -0.16 by exchange. Wider terraces weren't tried. "], "meanings": "An adsorption energy is from the clean slab and the free atom, and is negative where the atom binds. The terrace's hop runs along the step, between the first and second rows behind the edge's own. A barrier for descending counts from the lowest site at the brink, or from the terrace's if the brink has none. An Ehrlich–Schwoebel barrier is the descent's saddle less that of the terrace's hop. In an exchange the adatom takes the place of an atom of the edge, and pushes it out to the step's foot. Exchange on the terrace and along the foot isn't covered, though on some (100) faces it is the terrace's easier move.", "doubts": ["Some of these results are doubtful; see the notes after them."], "energies_eV": {"barrier for hopping on the terrace": {"PBEsol": 0.179, "r²SCAN+rVV10": 0.117, "RPBE": 0.122}, "barrier for hopping along the step's foot": {"PBEsol": 0.261, "r²SCAN+rVV10": 0.313, "RPBE": 0.262}, "barrier for descending by a hop": {"PBEsol": 0.546, "r²SCAN+rVV10": 0.556, "RPBE": 0.484}, "Ehrlich–Schwoebel barrier, by a hop": {"PBEsol": 0.462, "r²SCAN+rVV10": 0.533, "RPBE": 0.426}, "barrier for descending by exchange": {"PBEsol": 0.199, "r²SCAN+rVV10": 0.44, "RPBE": 0.301}, "Ehrlich–Schwoebel barrier, by exchange": {"PBEsol": 0.115, "r²SCAN+rVV10": 0.416, "RPBE": 0.242}, "energy at the step's foot, from the terrace": {"PBEsol": -0.781, "r²SCAN+rVV10": -0.725, "RPBE": -0.631}, "adsorption energy at the step's foot": {"PBEsol": -4.348, "r²SCAN+rVV10": -3.949, "RPBE": -3.349}}, "agreement_between_methods": ["The barrier for hopping along the step's foot spans 0.052 eV among these 3 methods, or 19% of their mean size.", "The adsorption energy at the step's foot spans 0.999 eV among these 3 methods, or 26% of their mean size.", "Of descent by a hop and descent by exchange, descent by exchange is lower in PBEsol, r²SCAN+rVV10 and RPBE.", "They agree on the sign of each energy that more than one of them gives."], "rates_per_second": {"about": "At 25, 100, 250 and 400 °C, for crossing one copy of that saddle from the site that its barrier counts from, by transition-state theory with no tunnelling or recrossing. Every method takes PBEsol's prefactors, which treat the adatom alone, on a held slab, as a quantum harmonic oscillator. The prefactors haven't been checked against measurements, and an error of 0.1 eV in a barrier changes a rate 49-fold at 25 °C and 5.6-fold at 400 °C.", "hopping on the terrace": {"prefactor": "2.7e12, 2.7e12, 2.7e12, 2.7e12 (from vibrations of 3.4, 3.5 and 4.4 THz at the site, and 3.7 and 5.3 THz across the saddle)", "note": "The barrier is under 3 kT from 250 °C in r²SCAN+rVV10 and RPBE. The motion is then no longer by separate hops, and the rate is only a scale.", "PBEsol": "2.5e9, 1.0e10, 5.0e10, 1.2e11", "r²SCAN+rVV10": "2.8e10, 7.0e10, 2.0e11, 3.5e11", "RPBE": "2.3e10, 6.0e10, 1.8e11, 3.2e11", "fastest_over_slowest": "11, 6.9, 4, 2.9"}, "hopping along the step's foot": {"prefactor": "1.5e12, 1.5e12, 1.5e12, 1.5e12 (from vibrations of 1.7, 4.2 and 6.1 THz at the site, and 4.4 and 6.7 THz across the saddle)", "PBEsol": "5.7e7, 4.4e8, 4.5e9, 1.6e10", "r²SCAN+rVV10": "7.5e6, 8.7e7, 1.4e9, 6.7e9", "RPBE": "5.5e7, 4.3e8, 4.4e9, 1.6e10", "fastest_over_slowest": "7.6, 5, 3.2, 2.5"}, "descending by a hop": {"prefactor": "2.0e12, 2.0e12, 2.0e12, 2.0e12 (from vibrations of 2.7, 3.6 and 4.9 THz at the site, and 4.4 and 5.3 THz across the saddle)", "PBEsol": "1.2e3, 8.5e4, 1.1e7, 1.6e8", "r²SCAN+rVV10": "8.0e2, 6.2e4, 8.8e6, 1.4e8", "RPBE": "1.3e4, 5.8e5, 4.4e7, 4.8e8", "fastest_over_slowest": "16, 9.4, 4.9, 3.5"}, "descending by exchange": {"prefactor": "2.7e12, 2.7e12, 2.7e12, 2.7e12 (assumed to be that for hopping on the terrace, so these rates may be tenfold off or more)", "PBEsol": "1.2e9, 5.5e9, 3.2e10, 8.6e10", "r²SCAN+rVV10": "9.7e4, 3.0e6, 1.5e8, 1.3e9", "RPBE": "2.2e7, 2.3e8, 3.3e9, 1.5e10", "fastest_over_slowest": "1.2e4, 1.8e3, 2.1e2, 64"}}, "sites_and_saddles_in_PBEsol": {"terrace site": {"nearest_neighbours_A": "3 Rh at 2.33", "distance_beyond_the_edge's_row_A": -3.77, "height_over_the_edge's_row_A": 1.78, "most_displaced_atom_of_the_slab": "Rh, by 0.10 Å", "adatom's_Bader_charge_e": 0.72, "adatom's_Hirshfeld_moment_muB": 2.88, "cell's_moment_muB": 1.53, "change_in_the_work_function_eV": -0.49, "atoms_around_the_adatom_A": "Cr 0.00 0.00 0.00; Rh 1.41 -0.49 -1.79; Rh -1.41 -0.49 -1.79; Rh 0.00 1.88 -1.38; Rh 0.00 -2.74 -2.21; Rh 2.68 1.81 -1.43; Rh -2.68 1.81 -1.43; Rh 0.00 0.68 -3.81"}, "saddle on the terrace": {"energy_over_the_terrace_site_eV": 0.179, "nearest_neighbours_A": "1 Rh at 2.32, 1 Rh at 2.33", "distance_beyond_the_edge's_row_A": -3.31, "height_over_the_edge's_row_A": 1.92, "most_displaced_atom_of_the_slab": "Rh, by 0.08 Å", "adatom's_Bader_charge_e": 0.69, "adatom's_Hirshfeld_moment_muB": 3.5, "cell's_moment_muB": 2.43, "change_in_the_work_function_eV": -0.55, "adatom's_rough_share_of_the_motion_along_the_path": 0.96, "atoms_around_the_adatom_A": "Cr 0.00 0.00 0.00; Rh -0.79 1.45 -1.64; Rh 0.62 -0.92 -2.05; Rh 1.90 1.37 -1.61; Rh -2.09 -0.87 -2.01; Rh 0.58 3.62 -1.30; Rh 3.27 -0.87 -2.04; Rh -3.44 1.39 -1.67; Rh -0.77 -3.16 -2.45; Rh -0.77 0.25 -4.04"}, "site at the brink": {"energy_over_the_terrace_site_eV": 0.096, "nearest_neighbours_A": "2 Rh at 2.34, 1 Rh at 2.44", "distance_beyond_the_edge's_row_A": -1.59, "height_over_the_edge's_row_A": 1.83, "most_displaced_atom_of_the_slab": "Rh, by 0.08 Å", "adatom's_Bader_charge_e": 0.69, "adatom's_Hirshfeld_moment_muB": 3.23, "cell's_moment_muB": 2.34, "change_in_the_work_function_eV": -0.52, "atoms_around_the_adatom_A": "Cr 0.00 0.00 0.00; Rh -1.40 -0.37 -1.84; Rh 1.40 -0.37 -1.84; Rh 0.00 1.93 -1.50; Rh 0.00 -2.59 -2.24; Rh -2.68 1.89 -1.51; Rh 2.68 1.89 -1.51; Rh 0.00 0.84 -3.84"}, "saddle of the descent by a hop": {"energy_over_the_terrace_site_eV": 0.641, "nearest_neighbours_A": "2 Rh at 2.24", "distance_beyond_the_edge's_row_A": 0.84, "height_over_the_edge's_row_A": 1.52, "most_displaced_atom_of_the_slab": "Rh, by 0.12 Å", "adatom's_Bader_charge_e": 0.62, "adatom's_Hirshfeld_moment_muB": 3.26, "cell's_moment_muB": 2.45, "change_in_the_work_function_eV": -0.55, "adatom's_rough_share_of_the_motion_along_the_path": 0.99, "atoms_around_the_adatom_A": "Cr 0.00 0.00 0.00; Rh 1.45 -0.55 -1.61; Rh -1.45 -0.55 -1.61; Rh 0.00 -2.75 -1.97; Rh 0.00 0.69 -3.48; Rh 2.69 -2.80 -1.99; Rh -2.69 -2.80 -1.99; Rh 4.03 -0.56 -1.65; Rh -4.03 -0.56 -1.65"}, "saddle of the descent by exchange": {"energy_over_the_terrace_site_eV": 0.295, "nearest_neighbours_A": "1 Rh at 2.14, 1 Rh at 2.25, 1 Rh at 2.26", "distance_beyond_the_edge's_row_A": -0.91, "height_over_the_edge's_row_A": 1.16, "most_displaced_atom_of_the_slab": "Rh, by 0.90 Å, with its neighbours 1 Cr at 2.14, 2 Rh at 2.54 Å", "adatom's_Bader_charge_e": 0.74, "adatom's_Hirshfeld_moment_muB": 1.8, "cell's_moment_muB": 1.1, "change_in_the_work_function_eV": -0.21, "adatom's_rough_share_of_the_motion_along_the_path": 0.44, "atoms_around_the_adatom_A": "Cr 0.00 0.00 0.00; Rh -0.01 1.99 -0.81; Rh 1.41 -1.15 -1.32; Rh -1.42 -1.15 -1.32; Rh 2.63 1.13 -0.97; Rh -2.64 1.14 -0.97; Rh -0.01 0.06 -3.25; Rh -0.01 -3.38 -1.72; Rh 1.36 2.37 -2.91; Rh -1.38 2.37 -2.91"}, "site at the step's foot": {"energy_over_the_terrace_site_eV": -0.781, "nearest_neighbours_A": "1 Rh at 2.40, 1 Rh at 2.50, 1 Rh at 2.54, 1 Rh at 2.57, 1 Rh at 2.61", "distance_beyond_the_edge's_row_A": 2.28, "height_over_the_edge's_row_A": -0.14, "most_displaced_atom_of_the_slab": "Rh, by 0.07 Å", "adatom's_Bader_charge_e": 0.76, "adatom's_Hirshfeld_moment_muB": 3.02, "cell's_moment_muB": 2.37, "change_in_the_work_function_eV": -0.17, "atoms_around_the_adatom_A": "Cr 0.00 0.00 0.00; Rh 0.05 -1.03 -2.17; Rh -1.30 1.25 -1.72; Rh 1.39 1.25 -1.72; Rh -1.29 -2.21 -0.24; Rh 1.38 -2.21 -0.24; Rh -2.64 -1.01 -2.12; Rh 2.73 -1.01 -2.12; Rh 0.05 3.52 -1.37"}, "saddle along the step's foot": {"energy_over_the_terrace_site_eV": -0.52, "nearest_neighbours_A": "1 Rh at 2.25, 1 Rh at 2.26, 2 Rh at 2.58", "distance_beyond_the_edge's_row_A": 2.14, "height_over_the_edge's_row_A": -0.21, "most_displaced_atom_of_the_slab": "Rh, by 0.14 Å", "adatom's_Bader_charge_e": 0.78, "adatom's_Hirshfeld_moment_muB": 2.68, "cell's_moment_muB": 2.06, "change_in_the_work_function_eV": -0.16, "adatom's_rough_share_of_the_motion_along_the_path": 0.96, "atoms_around_the_adatom_A": "Cr 0.00 0.00 0.00; Rh 0.00 1.48 -1.69; Rh 0.00 -2.26 -0.08; Rh -1.35 -0.89 -2.01; Rh 1.36 -0.89 -2.01; Rh -2.68 -2.14 -0.14; Rh 2.68 -2.14 -0.14; Rh -2.67 1.39 -1.68; Rh 2.68 1.39 -1.68; Rh 0.00 -3.21 -2.50; Rh 0.00 0.22 -4.09; Rh -1.35 3.66 -1.30; Rh 1.35 3.66 -1.30"}}, "clean_surface": {"work_function_eV": {"PBEsol": 5.09, "r²SCAN+rVV10": 5.02, "RPBE": 4.78}, "largest_Hirshfeld_moment_of_an_atom_muB": {"PBEsol": 0.0, "r²SCAN+rVV10": 0.73, "RPBE": 0.0}}, "free_atom": {"moment_muB": {"PBEsol": 6.0, "r²SCAN+rVV10": 6.0, "RPBE": 6.0}}, "notes_on_the_results": {"doubts": ["The search in PBEsol and RPBE ended with a site or path that DFT hadn't converged and that might change a barrier.", "The clean slab is magnetic in r²SCAN+rVV10 (up to 0.73 μB on an atom), but not in PBEsol and RPBE. That magnetism may be an error of the functional, which its values then carry."]}, "run_times": ["r²SCAN+rVV10 relaxation of a bulk metal in the DFT code (1 atoms): 9 s on 8 vCPUs (AMD EPYC).", "r²SCAN+rVV10 relaxation of a clean slab (96 atoms): 7,066 s on 16 vCPUs (AMD EPYC).", "PBEsol relaxation of a bulk metal in the DFT code (1 atoms): 8 s on 8 vCPUs (AMD EPYC).", "PBEsol relaxation of a clean slab, 2 runs (96 atoms): 196 to 647 s each on 16 vCPUs (AMD EPYC).", "search for sites and paths on the learned potential PET-OMat-S v1.0.0 (97 atoms): 230 s on 8 vCPUs (AMD EPYC).", "PBEsol single points that steer the search in the DFT code, 9 runs (97 atoms): 13 to 21 s each on one H100.", "search for sites and paths on the learned potential PET-OMat-S v1.0.0, corrected to the DFT points so far, 11 runs (97 atoms): 154 to 936 s each on 8 vCPUs (AMD EPYC, Intel Xeon).", "PBEsol points that settle a minimum, and its search for lower states, in the DFT code, 3 runs (97 atoms): 44 to 82 s each on one H100.", "PBEsol points that settle a saddle, and its search for lower states, in the DFT code, 6 runs (97 atoms): 47 to 204 s each on one H100.", "PBEsol single point of a clean slab, with the search for lower states, in the DFT code (96 atoms): 812 s on 16 vCPUs (AMD EPYC).", "PBEsol states of a free atom in the DFT code (1 atoms): 10 s on 8 vCPUs (AMD EPYC).", "PBEsol single points for the adatom's vibrations in the DFT code, 6 runs (97 atoms): 41 to 57 s each on one H100.", "r²SCAN+rVV10 single point of a clean slab, with the search for lower states, in the DFT code (96 atoms): 2,138 s on 16 vCPUs (Intel Xeon 6975P-C).", "r²SCAN+rVV10 states of a free atom in the DFT code (1 atoms): 31 s on 8 vCPUs (AMD EPYC).", "r²SCAN+rVV10 points that settle a minimum, and its search for lower states, in the DFT code, 3 runs (97 atoms): 103 to 145 s each on one H100.", "r²SCAN+rVV10 points that settle a saddle, and its search for lower states, in the DFT code, 4 runs (97 atoms): 104 to 295 s each on one H100.", "RPBE relaxation of a bulk metal in the DFT code (1 atoms): 8 s on 8 vCPUs (AMD EPYC).", "RPBE relaxation of a clean slab, 2 runs (96 atoms): 241 to 549 s each on 16 vCPUs (AMD EPYC).", "RPBE single point of a clean slab, with the search for lower states, in the DFT code (96 atoms): 771 s on 16 vCPUs (AMD EPYC).", "RPBE states of a free atom in the DFT code (1 atoms): 10 s on 8 vCPUs (AMD EPYC).", "RPBE points that settle a minimum, and its search for lower states, in the DFT code, 4 runs (97 atoms): 50 to 62 s each on one H100.", "RPBE points that settle a saddle, and its search for lower states, in the DFT code, 11 runs (97 atoms): 47 to 238 s each on one H100.", "RPBE single points that steer the search in the DFT code, 5 runs (97 atoms): 15 to 29 s each on one H100."]}